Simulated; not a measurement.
{"material": "amorphous SiO₂/largely crystalline HfO₂ with an oxide layer of Tc, at 10.9×10¹⁴ cations/cm²", "family": "thinner and thicker dipole layers between amorphous silica and largely crystalline hafnia", "design": {"dopant": "Tc", "codopant": null, "share": 50, "cations": 12}, "added_cations_1e14_per_cm2": {"Tc": 10.88}, "method": "Learned potentials made this structure. NEP89 quenched the two films, and PET-MAD relaxed them, and then, with every mass set to 25 u, melted the middle of the stack at 5000 K, held it at 3200 K for 4.5 ps, cooled it to 1400 K in 9 ps and then to 100 K, and relaxed it. r²SCAN at 500 eV (PAW, Γ point, dipole correction) then relaxed it for up to 12 steps, towards 0.12 eV/Å. Atoms tagged 0 stayed where the potentials put them, and those tagged 2 moved as one body. The undoped stacks' and crystalline oxides' values were calculated beforehand in the DFT code, with the same PAW files. A threshold shift is the vacuum step of a blank, which is the same stack with a layer of HfO₂, less this stack's. In trials with Tc alone, at eight cations a cell, no chain of bonds joined the silica to the hafnia in 8 of 11 cells. The shift of such a cell is that of two separate faces with the oxide between them, and not of a bonded gate stack. The blank's layer has as many cations as this one. What HSE06 adds to the blank is taken from a blank with eight. No cell was tested for whether bonds still join the silica to the hafnia.", "check_against_measurements": "At this dose the method failed its check. With La, Al and Y, mean shifts from the blank were 0.37 V off, where predicting no shift gives 0.29, though the three came out in the measured order. From the stack with no layer, which wasn't the check's zero, they were 0.20 V off. The measured values were interpolated or scaled from other doses, and the other elements and quantities are unchecked at this one. No measured shift was compared for Tc.", "limits": "There is no silicon channel, gate metal or fixed charge, and the layer was put at the interface by hand. The potentials have no explicit long-range electrostatics. PET-MAD's energies favour large dipoles more than r²SCAN's do, so it probably exaggerates differences between layers. The slab's free faces can set its gap. The melt's height is fixed by an assumed volume for each oxide, which the added thickness mostly repeats.", "note": "This is one small glass. Its step scatters from glass to glass by 0.6 to 1.2 V, depending on the layer, so only the mean of many is a prediction. A state's shares are as the DFT code divides it among the atoms, and another division would give other shares.", "zero_of_the_shifts": "The blank only adds HfO₂ to HfO₂, which should shift nothing, yet its vacuum step lies 0.41 ± 0.05 V from that of the stack with no layer, for an unknown cause. So the zero of these shifts is unsure by about that much, and those from the blank were mostly more negative than the measured ones.", "left_out_of_the_mean_because": "the gap was under 0.2 eV", "r2SCAN": {"vacuum_step_hafnia_less_silica_eV": 0.296, "slab_gap_eV": 0.051, "highest_filled_state_shares": {"O": 0.93, "Si": 0.0, "Hf": 0.06, "Tc": 0.0}, "lowest_empty_state_shares": {"O": 0.49, "Si": 0.01, "Hf": 0.0, "Tc": 0.5}, "threshold_shift_V": -1.982, "largest_force_left_eV_per_angstrom": 1.389, "dopants": {"Tc": {"effective_coordination_number": 3.89, "oxygen_bond_angstrom": 1.719, "share_of_its_oxygens_on_Si": 0.08, "share_of_its_oxygens_on_Hf": 0.27}}, "Si_O_Si_bridges": 46, "oxygens_on_one_Si": 4, "O_O_bonds": 0}, "structure_from_the_learned_potentials": {"cell_angstrom": [10.5, 10.5, 35.0], "elements": "O O O O O Si O Si O O O O Si O Si O Si O Si O O O O Si O Si Si Si O Si O O O Si O Si Si O Si Si O O Si O O Si O Si O O O O O O O Si Si O O O O Si O O O O O O Si O O Si O Hf O O O O Hf Hf O O Hf O O Hf O O Hf O Hf O O O O O Hf O Hf O O O O O O O Hf O O O Hf Hf Hf O O Hf O Hf Hf O O O Hf Hf Hf O O O O O O Hf Hf Hf O O Hf O O O O O O Hf O O O Tc O O O O Tc O Tc O Tc O Tc Tc O O O O O O O O O Tc O Tc O O Tc O O Tc O O O Tc O O O O O O O O O O O O O O Tc O", "tags": "000101110101011001100000000101101110000000101101110011000101111110111101122221211211221121212222121122221221211221121212221111222112111211111212111111111111111111111111111111111111111111111111111111", "positions_angstrom": [[1.98, 3.914, 7.802], [7.871, 2.614, 7.92], [5.545, 5.747, 6.424], [5.123, 7.988, 10.23], [4.013, 0.08, 5.843], [1.487, 1.552, 11.886], [5.706, 4.316, 10.509], [0.832, 4.649, 11.517], [9.98, 6.447, 5.042], [4.784, 8.62, 15.385], [4.756, 4.007, 8.191], [0.177, 7.342, 24.424], [0.583, 4.335, 8.531], [6.875, 9.814, 9.747], [3.924, 8.581, 11.128], [0.914, 9.46, 8.781], [7.845, 2.907, 6.304], [1.047, 3.07, 11.645], [2.067, 10.446, 9.37], [8.814, 4.104, 5.783], [8.344, 1.584, 5.469], [6.611, 7.559, 8.101], [1.002, 4.284, 5.388], [5.262, 9.753, 6.46], [1.362, 9.98, 6.267], [8.335, 0.04, 5.991], [10.143, 5.045, 5.882], [9.776, 1.919, 13.75], [5.351, 8.254, 5.836], [5.649, 4.524, 12.12], [0.408, 1.033, 12.99], [2.798, 0.661, 8.095], [9.886, 5.046, 12.154], [6.694, 0.864, 10.174], [3.016, 1.327, 12.457], [9.176, 7.733, 5.68], [5.084, 4.227, 6.622], [10.095, 8.07, 6.977], [2.203, 3.553, 6.214], [0.196, 9.522, 7.332], [6.27, 3.27, 6.054], [4.989, 9.603, 8.047], [4.395, 1.952, 11.853], [9.394, 0.018, 7.246], [8.794, 2.709, 12.737], [5.04, 3.204, 9.522], [2.123, 1.965, 5.909], [3.172, 6.292, 12.699], [7.013, 9.34, 13.636], [8.246, 1.391, 10.16], [6.756, 10.362, 6.331], [8.835, 9.25, 5.062], [2.921, 7.41, 11.549], [5.703, 0.966, 11.515], [10.26, 2.956, 8.704], [2.582, 0.539, 6.496], [6.294, 7.138, 6.553], [3.185, 9.693, 10.263], [7.734, 7.048, 5.872], [4.696, 5.749, 12.592], [8.462, 3.896, 10.335], [8.565, 4.118, 11.95], [8.922, 0.954, 17.548], [2.02, 5.23, 12.42], [1.307, 0.874, 10.44], [10.331, 5.324, 7.484], [5.888, 1.862, 9.175], [0.88, 5.062, 9.95], [8.745, 2.685, 9.276], [3.835, 2.593, 10.438], [3.7, 4.014, 5.805], [5.929, 8.713, 9.026], [5.196, 0.832, 22.46], [1.856, 7.365, 28.43], [5.353, 0.682, 29.958], [0.105, 0.996, 28.132], [5.352, 3.489, 29.896], [5.094, 6.274, 22.417], [8.856, 2.115, 28.426], [1.663, 1.047, 24.693], [1.816, 10.14, 26.19], [1.853, 0.682, 29.953], [5.524, 6.345, 24.538], [5.296, 2.363, 26.29], [5.357, 8.742, 29.904], [5.357, 7.366, 28.435], [8.846, 10.113, 26.175], [1.374, 5.164, 25.522], [3.606, 10.031, 29.53], [1.883, 2.47, 26.307], [0.107, 10.033, 29.528], [1.656, 5.955, 22.827], [3.605, 0.997, 28.138], [8.856, 5.93, 29.956], [5.351, 5.929, 29.958], [7.11, 8.774, 27.953], [8.867, 1.004, 24.686], [0.105, 6.249, 28.136], [5.606, 1.12, 24.656], [5.252, 7.617, 26.169], [1.854, 5.929, 29.951], [3.605, 6.249, 28.136], [1.852, 3.489, 29.891], [7.105, 6.25, 28.143], [3.922, 0.431, 17.776], [3.599, 3.519, 27.941], [0.103, 4.778, 29.52], [2.438, 2.928, 23.977], [0.105, 8.769, 27.95], [5.398, 4.866, 25.983], [3.694, 3.64, 25.561], [3.602, 4.779, 29.522], [5.354, 2.115, 28.429], [9.842, 4.547, 23.61], [3.567, 5.573, 24.612], [7.107, 10.032, 29.534], [5.448, 10.139, 26.127], [1.854, 2.114, 28.422], [7.144, 8.983, 25.837], [1.859, 8.74, 29.899], [8.854, 3.491, 29.894], [0.1, 3.52, 27.937], [0.114, 8.883, 25.875], [3.499, 2.281, 22.411], [8.776, 6.355, 24.35], [8.884, 2.353, 26.342], [7.104, 3.523, 27.943], [7.106, 1.0, 28.144], [8.857, 8.741, 29.908], [1.895, 7.63, 26.337], [3.411, 1.482, 20.42], [7.104, 4.78, 29.527], [7.142, 3.802, 25.804], [3.607, 9.164, 25.866], [7.192, 7.602, 24.36], [8.86, 0.683, 29.955], [0.016, 3.702, 25.852], [3.319, 6.54, 20.232], [8.879, 7.592, 26.235], [3.622, 0.426, 24.606], [7.281, 2.341, 24.461], [3.614, 8.773, 27.948], [0.065, 10.273, 24.371], [8.857, 7.368, 28.436], [2.956, 6.931, 14.17], [5.152, 8.297, 18.349], [10.312, 9.582, 21.951], [5.425, 9.647, 14.047], [7.101, 5.121, 24.182], [7.044, 2.445, 16.274], [0.879, 8.924, 14.428], [3.799, 3.988, 21.353], [5.345, 7.542, 16.867], [6.809, 10.19, 16.246], [1.212, 3.269, 16.095], [6.003, 1.438, 19.25], [4.356, 1.618, 18.897], [7.199, 4.782, 12.535], [9.904, 3.294, 22.315], [4.478, 5.568, 20.93], [1.678, 1.765, 16.673], [4.45, 9.104, 20.908], [0.383, 6.344, 20.324], [4.424, 6.141, 16.84], [8.862, 6.766, 22.288], [4.999, 3.165, 12.751], [2.068, 7.969, 16.704], [7.025, 9.155, 21.617], [5.716, 5.381, 19.828], [9.304, 6.907, 20.525], [2.015, 0.718, 22.532], [5.49, 9.556, 22.131], [0.573, 4.17, 17.353], [4.79, 2.919, 23.886], [7.898, 1.008, 16.234], [0.007, 2.291, 24.437], [6.959, 7.15, 16.633], [1.913, 6.512, 24.374], [0.373, 0.987, 20.062], [9.086, 4.021, 21.058], [8.881, 0.907, 14.666], [1.515, 7.557, 15.176], [9.093, 1.758, 22.485], [5.12, 0.77, 14.308], [0.322, 6.38, 15.29], [8.899, 4.928, 25.948], [4.451, 9.153, 12.577], [5.049, 8.682, 23.561], [7.191, 10.343, 24.234], [1.928, 9.243, 20.305], [2.828, 8.024, 24.151], [9.235, 8.483, 19.922], [10.436, 3.015, 14.75], [2.538, 4.064, 15.425], [1.008, 3.119, 21.778], [4.102, 3.148, 18.22], [1.043, 10.39, 21.148], [8.268, 6.024, 19.534]]}, "structure_after_r2SCAN": {"cell_angstrom": [10.5, 10.5, 35.0], "elements": "O O O O O Si O Si O O O O Si O Si O Si O Si O O O O Si O Si Si Si O Si O O O Si O Si Si O Si Si O O Si O O Si O Si O O O O O O O Si Si O O O O Si O O O O O O Si O O Si O Hf O O O O Hf Hf O O Hf O O Hf O O Hf O Hf O O O O O Hf O Hf O O O O O O O Hf O O O Hf Hf Hf O O Hf O Hf Hf O O O Hf Hf Hf O O O O O O Hf Hf Hf O O Hf O O O O O O Hf O O O Tc O O O O Tc O Tc O Tc O Tc Tc O O O O O O O O O Tc O Tc O O Tc O O Tc O O O Tc O O O O O O O O O O O O O O Tc O", "tags": "000101110101011001100000000101101110000000101101110011000101111110111101122221211211221121212222121122221221211221121212221111222112111211111212111111111111111111111111111111111111111111111111111111", "positions_angstrom": [[1.98, 3.914, 7.802], [7.871, 2.614, 7.92], [5.545, 5.747, 6.424], [5.076, 7.911, 10.161], [4.013, 0.08, 5.843], [1.535, 1.54, 11.867], [5.776, 4.255, 10.498], [0.873, 4.639, 11.521], [9.98, 6.447, 5.042], [5.557, 8.036, 14.76], [4.756, 4.007, 8.191], [0.635, 6.66, 23.456], [0.583, 4.335, 8.531], [6.844, 9.782, 9.768], [3.976, 8.576, 11.135], [0.914, 9.46, 8.781], [7.845, 2.907, 6.304], [1.123, 3.066, 11.634], [2.088, 10.426, 9.373], [8.814, 4.104, 5.783], [8.344, 1.584, 5.469], [6.611, 7.559, 8.101], [1.002, 4.284, 5.388], [5.262, 9.753, 6.46], [1.362, 9.98, 6.267], [8.335, 0.04, 5.991], [10.143, 5.045, 5.882], [9.844, 1.857, 13.742], [5.351, 8.254, 5.836], [5.699, 4.498, 12.111], [0.453, 0.989, 12.932], [2.798, 0.661, 8.095], [9.929, 5.0, 12.175], [6.695, 0.851, 10.141], [3.062, 1.301, 12.433], [9.176, 7.733, 5.68], [5.084, 4.227, 6.622], [10.095, 8.07, 6.977], [2.203, 3.553, 6.214], [0.196, 9.522, 7.332], [6.27, 3.27, 6.054], [4.989, 9.603, 8.047], [4.42, 1.962, 11.845], [9.394, 0.018, 7.246], [8.836, 2.662, 12.762], [5.066, 3.182, 9.508], [2.123, 1.965, 5.909], [3.234, 6.276, 12.741], [7.36, 9.685, 13.014], [8.252, 1.355, 10.115], [6.756, 10.362, 6.331], [8.835, 9.25, 5.062], [2.96, 7.49, 11.698], [5.736, 1.015, 11.48], [10.26, 2.956, 8.704], [2.582, 0.539, 6.496], [6.294, 7.138, 6.553], [3.206, 9.676, 10.266], [7.734, 7.048, 5.872], [4.75, 5.745, 12.511], [8.491, 3.852, 10.365], [8.611, 4.073, 11.985], [9.022, 0.6, 17.419], [2.065, 5.259, 12.374], [1.344, 0.885, 10.413], [10.331, 5.324, 7.484], [5.881, 1.825, 9.119], [0.88, 5.057, 9.946], [8.752, 2.673, 9.278], [3.857, 2.602, 10.429], [3.7, 4.014, 5.805], [5.91, 8.691, 9.025], [5.647, 0.316, 21.413], [2.29, 6.722, 27.398], [5.788, 0.04, 28.926], [0.54, 0.353, 27.099], [5.786, 2.847, 28.864], [5.755, 5.468, 21.327], [9.291, 1.472, 27.393], [2.091, 0.388, 23.675], [2.232, 9.49, 25.166], [2.288, 0.04, 28.921], [5.975, 5.669, 23.488], [5.714, 1.728, 25.254], [5.791, 8.1, 28.872], [5.791, 6.724, 27.402], [9.276, 9.482, 25.123], [1.913, 4.473, 24.504], [4.041, 9.388, 28.497], [2.328, 1.805, 25.29], [0.541, 9.39, 28.495], [2.048, 5.448, 21.837], [4.039, 0.354, 27.106], [9.29, 5.287, 28.923], [5.785, 5.286, 28.926], [7.544, 8.132, 26.921], [9.294, 0.381, 23.63], [0.539, 5.606, 27.104], [6.02, 0.488, 23.619], [5.665, 6.996, 25.08], [2.288, 5.286, 28.919], [4.039, 5.607, 27.103], [2.286, 2.847, 28.858], [7.539, 5.608, 27.11], [3.991, -0.516, 16.874], [4.033, 2.876, 26.908], [0.537, 4.136, 28.488], [2.856, 2.285, 22.985], [0.539, 8.127, 26.918], [5.852, 4.233, 24.957], [4.116, 3.031, 24.575], [4.036, 4.136, 28.49], [5.788, 1.472, 27.397], [10.194, 3.886, 22.369], [4.027, 4.903, 23.518], [7.541, 9.39, 28.502], [5.881, 9.505, 25.091], [2.288, 1.472, 27.39], [7.575, 8.344, 24.796], [2.293, 8.098, 28.867], [9.288, 2.848, 28.862], [0.534, 2.878, 26.905], [0.518, 8.25, 24.844], [3.896, 1.722, 21.415], [9.201, 5.722, 23.273], [9.322, 1.722, 25.307], [7.538, 2.881, 26.911], [7.54, 0.357, 27.112], [9.291, 8.099, 28.875], [2.342, 6.976, 25.27], [3.979, 0.923, 19.354], [7.538, 4.137, 28.494], [7.611, 3.162, 24.779], [4.046, 8.547, 24.869], [7.602, 6.964, 23.316], [9.294, 0.041, 28.923], [0.496, 3.043, 24.841], [3.805, 6.101, 19.41], [9.294, 6.955, 25.193], [4.056, -0.255, 23.561], [7.697, 1.71, 23.433], [4.048, 8.13, 26.916], [0.498, 9.615, 23.32], [9.291, 6.726, 27.403], [3.074, 6.799, 14.263], [6.586, 7.354, 17.489], [11.054, 8.568, 20.931], [5.9, 9.585, 13.832], [7.56, 4.474, 23.165], [7.254, 2.27, 16.048], [0.905, 8.464, 15.205], [4.019, 3.455, 20.378], [6.567, 6.87, 15.894], [7.092, 9.798, 15.581], [1.65, 2.855, 15.705], [6.414, 0.609, 17.746], [4.661, 0.77, 17.738], [7.243, 4.75, 12.54], [10.331, 2.606, 21.14], [4.877, 4.931, 19.916], [2.021, 1.241, 15.792], [5.35, 8.878, 19.378], [0.646, 5.539, 19.183], [5.755, 5.412, 15.749], [9.306, 6.23, 21.255], [5.029, 3.159, 12.749], [2.407, 7.092, 17.04], [7.795, 8.959, 20.519], [5.913, 4.568, 18.658], [9.654, 6.268, 19.475], [2.494, 0.085, 21.505], [6.159, 9.148, 20.824], [1.404, 3.465, 17.222], [5.192, 2.327, 22.867], [7.94, 0.765, 16.171], [0.451, 1.652, 23.417], [8.127, 6.718, 15.319], [2.403, 5.914, 23.4], [0.83, 0.124, 19.093], [9.55, 3.183, 19.785], [9.026, 0.798, 14.661], [1.71, 7.033, 15.532], [9.529, 1.078, 21.467], [5.262, 0.579, 14.236], [0.63, 5.748, 15.432], [9.411, 4.282, 24.838], [4.744, 9.166, 12.461], [5.592, 8.025, 21.983], [7.6, 9.706, 23.201], [2.735, 8.664, 19.323], [3.433, 7.357, 23.145], [9.694, 7.813, 18.784], [10.558, 2.948, 14.711], [2.833, 3.715, 14.851], [1.467, 2.413, 20.706], [4.31, 2.209, 16.945], [1.632, 9.6, 20.166], [8.448, 5.421, 18.645]]}, "run_times": ["melt and quench of 2 cells with the learned potential PET-MAD, 64 runs (198 atoms): 2,517 to 8,341 s each on 4 vCPUs (AMD EPYC, Intel Xeon).", "r²SCAN relaxation, 91 runs (198 atoms): 390 to 1,770 s each on 16 vCPUs (AMD EPYC, Intel Xeon).", "HSE06 single point (198 atoms): 1,706 s on 16 vCPUs (AMD EPYC).", "r²SCAN relaxation, 2 runs (198 atoms): 1,779 to 1,845 s each on 16 vCPUs (AMD EPYC, Intel Xeon)."]}